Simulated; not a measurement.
{"formula": "BaAg", "space_group": "Cmcm", "property": "relaxed structure and formation energy", "method": {"name": "r²SCAN", "program": "dft", "known_error": "On alloys and other crystals with few anions or none in our tests, it missed measured formation enthalpies by 0.05 eV per atom and volumes by 1.5% on average. Its competing phases and elements may have used any of our builds. Put on one zero, their energies agreed within 0.13 meV per atom in nine of ten, but about one magnetic run in fifty ended in another state."}, "notes": ["A learned potential took the relaxation's first steps, and DFT finished it. No distortion of lower symmetry was looked for, except any that an order of spins or orbitals brings, so the crystal may be unstable against one.", "The hull is built from a list of measured and predicted phases of these elements, in the same method. Most of those were relaxed by a learned potential and then loosely by DFT, which in a few left the potential's cell as it was.", "In our tests the cohesive energies of 22 transition metals missed by 0.4 eV per atom on average, and a compound carries its elements' errors in proportion.", "The states at the Fermi level are averaged over about 0.1 eV.", "The formation energy is relative to bcc Ba and fcc Ag."], "structure": {"cell": {"a": 4.69, "b": 12.547, "c": 4.954}, "sites": [["Ba", "4c", 0, 0.1376, 0.25], ["Ag", "4c", 0, 0.4345, 0.25]], "relaxed_in": "r²SCAN", "before_relaxation": {"source": "a calculated one from the Alexandria database", "space_group": "Cmcm", "cell": {"a": 4.734, "b": 12.704, "c": 4.961}, "sites": [["Ba", "4c", 0, 0.1382, 0.25], ["Ag", "4c", 0, 0.4325, 0.25]]}}, "values": {"formation_energy_eV_per_atom": -0.261, "energy_above_hull_meV_per_atom": 5, "cohesive_energy_eV_per_atom": 2.71, "band_gap_eV": 0.0, "states_at_fermi_level_per_eV_per_atom": 0.75, "unenhanced_sommerfeld_coefficient_mJ_per_K2_per_mol_of_atoms": 1.77, "density_g_per_cm3": 5.59, "volume_Å3_per_atom": 36.44, "magnetic_order": "none", "dimensions_of_bonding": 3, "is_polar": false, "nearest_neighbours_Å": {"Ag–Ag": 2.97, "Ba–Ag": 3.46}, "neighbours": {"Ba": "7 Ag (2 at 3.46, 4 at 3.53 and 1 at 3.72 Å) and 6 Ba (2 at 4.25 and 4 at 4.43 Å)", "Ag": "2 Ag at 2.97 Å (113° apart) and 7 Ba (2 at 3.46, 4 at 3.53 and 1 at 3.72 Å)"}, "lowest_mixture_of_other_formulas": [{"formula": "Ba5Ag6", "space_group": "Cmmm", "share_of_atoms": 0.55, "formation_energy_eV_per_atom": -0.263, "structure_is_from": "Alexandria"}, {"formula": "Ba5Ag4", "space_group": "Pnma", "share_of_atoms": 0.45, "formation_energy_eV_per_atom": -0.224, "structure_is_by_analogy": true}], "energy_above_that_mixture_meV_per_atom": -16}, "measured": ["Measured on BaAg (FeB type, Pnma): density 5.68 g/cm³ (X-ray diffraction).", "Measured on BaAg (Pnma): volume 35.86 Å³/atom (diffraction)."], "notes_on_the_results": {"notes": ["The crystal lies 5 meV per atom above another structure of this formula, a measured one (COD 2105337) in space group Pnma. That structure has a formation energy of −0.267 eV per atom and 36.0 Å³ per atom, and is listed with 8 atoms in its primitive cell. On its own mesh of k-points, that structure's gap is zero in r²SCAN.", "The relaxed crystal is itself among the listed phases, one built by analogy with a form of LiBa₄Ag₃.", "No lower state came from starting with parallel or opposed spins."]}, "run_times": {"relaxation_and_ground_state": ["The learned potential PET-MAD, first guess at the structure, which DFT may not use (4 atoms): 13 s on 4 vCPUs (AMD EPYC).", "r²SCAN single point, 11 runs: from 5 s (4 atoms, 200 k-points, light settings) to 29 s (8 atoms, 120 k-points, spin-polarised, light settings) on 4 vCPUs (AMD EPYC), summing to 2.4 min.", "r²SCAN single point (8 atoms, 150 k-points, spin-polarised, light settings): 15 s on 16 vCPUs (AMD EPYC).", "r²SCAN relaxation (4 atoms, 270 k-points, 5 steps): 15 s on 4 vCPUs (AMD EPYC).", "r²SCAN relaxation (4 atoms, 1,512 k-points, 5 steps): 21 s on 16 vCPUs (AMD EPYC).", "r²SCAN single point with band energies (4 atoms, 320 k-points, bands at 256 k-points): 18 s on 4 vCPUs (AMD EPYC).", "Together these used 22 vCPU-minutes."]}}